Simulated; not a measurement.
{"formula": "Mg3In5Ga3", "space_group": "P-62m", "property": "optical response and colour of a metal", "method": {"name": "r²SCAN", "program": "dft", "known_error": "In our tests on 21 metals, its reflectance near 633 nm missed the measured one by 4 percentage points in the median, but by 19 to 28 in copper, TiN and AuAl₂, and in an earlier test by 38 in VN."}, "notes": ["The spectrum is that of independent particles, without local fields or spin–orbit coupling. The free electrons' damping isn't calculated, but taken as 0.1 eV. The transitions between bands are smeared by 0.1 eV, and their lifetimes, which would smooth peaks and dips, are left out.", "A reflectance is a flat surface's at normal incidence, and the colour is that of its mirror reflection in daylight. They and ε are means over polarisations. The film is free-standing and has that mean ε, and the sunlight is AM1.5G. The sphere is far smaller than the wavelength, and a value for a range is a mean over photon energy.", "The lowest plasmon is taken as the first energy at which ε₁ rises through zero with an ε₂ under 2, or under 5 if that zero is sharp. The strongest peak of energy loss can lie far higher. Over 8 eV ε₁ often grazes zero, so the plasmon can be many eV wide, and another zero could have counted. Its energy hasn't been tested against measurement."], "structure": {"cell": {"a": 9.763, "c": 3.069}, "sites": [["Mg", "3f", 0.3932, 0, 0], ["In", "2d", "1/3", "2/3", 0.5], ["In", "3g", 0.6602, 0, 0.5], ["Ga", "3g", 0.1561, 0, 0.5]], "relaxed_in": "r²SCAN", "starting_structure": "a calculated one from the Alexandria database"}, "values": {"unscreened_plasma_energy_of_free_electrons_eV": 6.86, "least_unscreened_plasma_energy_over_polarisations_eV": 6.31, "polarisation_of_plasmon_and_onset": "along c", "lowest_plasmon_eV": 11.92, "interband_onset_eV": null, "reflectance_percent": {"450 nm": 85, "550 nm": 88, "633 nm": 88, "650 nm": 88}, "permittivity_at_633_nm": {"ε1": -36, "ε2": 16}, "interband_ε2": {"0.5 eV": 144, "0.75 eV": 104, "1 eV": 77, "1.25 eV": 46, "1.5 eV": 38, "2 eV": 15, "3 eV": 6.4, "5 eV": 2.0}, "plasmonic_quality_−ε1/ε2_at_633_nm": 2.2, "colour_CIELAB": {"L*": 95, "a*": 0, "b*": 2, "C*": 2}, "sunlight_absorbed_by_an_opaque_piece_percent": 13, "daylight_through_a_10_nm_film_percent": 18, "width_of_hyperbolic_range_eV": 0.0, "absorption_of_a_small_sphere_in_water_um2_per_um3": {"400 to 700 nm": 6.9, "700 to 1350 nm": 1.1}, "mean_interband_ε2_from_800_to_2500_nm": 74}, "ground_state": {"method": "r²SCAN", "program": "dft", "energy_above_hull_meV_per_atom": 112, "magnetic_order": "none"}, "notes_on_the_results": {"notes": ["The free electrons' plasma energy is 6.86 eV (6.3 across c and 7.8 along c). The plasmon is given for light polarised along c, where the crystal conducts best. With the transitions between bands, the lowest plasmon lies at 11.92 eV, where that polarisation's ε₁ rises through zero and ε₂, with the free electrons' part, is 0.17.", "For light polarised along c, the ε₂ of the transitions between bands is already over 1 at 0.3 eV, the lowest energy that is looked at, so no onset is given. A clear window, in which it stays under 1 just above the plasmon, is looked for only where the plasmon lies under 5 eV.", "At 633 nm, depending on the polarisation, it reflects 87% across c and 92% along c, a contrast of 5 points.", "The absorption of a small sphere of it in water has no strong, clear peak between 0.5 and 5 eV, but rises to 115 μm² per μm³ by 5 eV. The sphere's plasmon needs ε₁ near −3.5 and a small ε₂."]}, "run_times": {"this_property": ["r²SCAN single point with independent-particle optics (11 atoms, 350 k-points, 143 bands, k·p interpolation between the k-points): 95 s on 4 vCPUs (AMD EPYC)."]}}